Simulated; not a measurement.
{"formula": "CaLa2Se4", "space_group": "I-42d", "property": "Pockels effect", "method": {"name": "r²SCAN perturbation theory for χ⁽²⁾, the Raman tensors and the Born charges, and r²SCAN+rVV10 finite displacements for the vibrations at Γ, in a clamped cell at 0 K and at low optical frequency", "program": "The DFT code, with our own scripts for combining those by Veithen, Gonze and Ghosez's formula", "known_error": "In our tests on ten bulk crystals with gaps over 1.5 eV in r²SCAN, a main entry was typically 16% from the measured one and 0.6 to 1.3 times it, but three or four times off against films of AlN and GaN, and other entries were rougher."}, "notes": ["r is in Voigt's notation, with x, y and z along a, b and c. Symmetry gives the entries that aren't listed, and all change sign in the inverted crystal.", "Each largest value is over all polarisations of the light and directions of the field. The field's sense, which isn't given, is the one that makes r positive, and its parts' signs follow that.", "A field E changes the refractive index n by −n³rE/2.", "A direction in square brackets is a lattice vector's.", "The remaining notes are on the crystal's structure and ground state.", "The gap in r²SCAN+rVV10 is typically 20 to 30% too narrow, by our tests."], "values": {"largest_r_pm_per_V": 0.91, "largest_n3r_pm_per_V": 19.3, "largest_n3r_over_the_permittivity_along_the_field_pm_per_V": 0.98, "of_the_largest_r": {"light_polarised": "along [111]", "field": "at θ = 56° from z and φ = 45° from x", "electrons_part_pm_per_V": 0.58, "ions_part_pm_per_V": 0.33, "clamped_permittivity_along_the_field": 20.0, "vibrations_that_give_most": [{"frequency_cm-1": 133, "part_pm_per_V": -0.5, "kinetic_energy": "66% on Se and 32% on La"}, {"frequency_cm-1": 150, "part_pm_per_V": 0.32, "kinetic_energy": "81% on Se and 18% on La"}]}, "of_the_largest_n3r_over_the_permittivity": {"light_polarised": "at θ = 51° from z and φ = 45° from x", "field": "at θ = 66° from z and φ = 45° from x", "refractive_index": 2.766, "r_pm_per_V": 0.9, "electrons_part_pm_per_V": 0.57, "ions_part_pm_per_V": 0.33, "clamped_permittivity_along_the_field": 19.6, "vibrations_that_give_most": [{"frequency_cm-1": 133, "part_pm_per_V": -0.58, "kinetic_energy": "66% on Se and 32% on La"}, {"frequency_cm-1": 150, "part_pm_per_V": 0.36, "kinetic_energy": "81% on Se and 18% on La"}]}, "r_pm_per_V": {"r41": -0.8, "r63": -0.77}, "electrons_parts_pm_per_V": {"r41": -0.5, "r63": -0.51}, "ions_parts_pm_per_V": {"r41": -0.29, "r63": -0.26}, "refractive_indices_for_light_polarised": {"across c": 2.76, "along c": 2.777}}, "structure": {"cell": {"a": 8.986, "c": 9.066}, "sites": [["Ca", "4a", 0, 0, 0], ["La", "8d", 0.3713, 0.25, 0.125], ["Se", "16e", 0.073, 0.18, 0.3025]], "relaxed_in": "r²SCAN+rVV10", "starting_structure": "a calculated one, made by putting other elements into a structure from the Materials Project or the Crystallography Open Database and relaxing it with the learned potential PET-OMat"}, "ground_state": {"method": "r²SCAN+rVV10", "program": "dft", "energy_above_hull_meV_per_atom": 6, "magnetic_order": "none"}, "notes_on_the_results": {"notes": ["The electrons' response keeps r²SCAN's own gap, which is about 2.2 eV on its k-mesh, though a mesh can miss the band edges. The cell is clamped, as above its acoustic resonances, so the part that a piezoelectric strain adds is left out.", "The product n³r is largest for about the same light and field as r."]}, "run_times": {"this_property": ["r²SCAN DFPT Raman tensors and χ⁽²⁾ with their ground state (14 atoms, 3×3×3 k-mesh, further k-points of its own for the field's response): 9.5 min on 16 vCPUs (Intel Xeon).", "r²SCAN+rVV10 finite-difference Γ-point phonons with their ground state (14 atoms, 45 k-points): 3.1 min on 16 vCPUs (Intel Xeon).", "r²SCAN DFPT permittivity and Born charges with their ground state (14 atoms, 45 k-points, further k-points of its own for the field's response): 37 s on 16 vCPUs (AMD EPYC).", "Together these used 3.5 vCPU-hours."]}}